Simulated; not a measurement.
{"formula": "Rb3Mn2SnF9", "space_group": "P-3m1", "property": "electric field gradients and quadrupole couplings", "method": {"name": "r²SCAN+U (U = 1.7 eV on Mn)", "program": "dft", "known_error": "In our tests on 74 crystals, none a known magnet or with a U, 83 quadrupole couplings lay typically 10% from the measured ones, but small ones can be far off, and in four salts with nearly degenerate d orbitals Fe's Mössbauer splittings were mostly 1.6 to 3 times too large."}, "notes": ["The gradients are for atoms at rest. Vzz is the tensor's principal value of largest size. A coupling is the size of eQVzz/h, for the isotope's tabulated quadrupole moment Q (Stone, IAEA, INDC(NDS)-0833, 2021). A site's number counts its element's sites in the structure's order.", "Spin–orbit coupling is left out, which can move the gradients at and beside Sn. In our tests it moved some heavy elements' by next to nothing, and Bi's in Bi₂Se₃ by over half.", "The gradients are those of the magnetic state, whose order, uneven filling of the orbitals or slight distortion can give a site a gradient or an asymmetry that the structure's symmetry forbids. Where it makes a site's atoms differ, the largest is given. An NQR line leaves out the hyperfine field of that order, which would split it.", "The remaining notes are on the crystal's structure and ground state.", "In our tests on five chlorides and bromides, the gap in r²SCAN with a U was up to 1.5 eV too narrow. We have tested no fluoride, whose gap may be several eV too narrow.", "r²SCAN+U can choose the wrong magnetic order, or give one to a crystal that really has none."], "caution": "The crystal's structure or ground state is in some doubt; see the notes after the results.", "structure": {"cell": {"a": 6.176, "c": 7.66}, "sites": [["Rb", "1a", 0, 0, 0], ["Rb", "2d", "1/3", "2/3", 0.3249], ["Mn", "2d", "1/3", "2/3", 0.8473], ["Sn", "1b", 0, 0, 0.5], ["F", "3e", 0.5, 0, 0], ["F", "6i", 0.1749, 0.8251, 0.6844]], "relaxed_in": "r²SCAN+U (U = 1.7 eV on Mn)", "starting_structure": "a calculated one from the Alexandria database"}, "values": {"sites": {"Rb1": {"Vzz_1e21_V_per_m2": 0.12, "asymmetry": 0.0, "isotope": "87Rb", "quadrupole_coupling_size_MHz": 0.389, "highest_NQR_line_MHz": 0.194}, "Rb2": {"Vzz_1e21_V_per_m2": 0.48, "asymmetry": 0.0, "isotope": "87Rb", "quadrupole_coupling_size_MHz": 1.53, "highest_NQR_line_MHz": 0.767}, "Mn": {"Vzz_1e21_V_per_m2": 0.3, "asymmetry": 0.0, "Vzz_axis": "along c", "isotope": "55Mn", "quadrupole_coupling_size_MHz": 2.36, "highest_NQR_line_MHz": 0.707}, "Sn": {"Vzz_1e21_V_per_m2": -1.35, "asymmetry": 0.0}, "F1": {"Vzz_1e21_V_per_m2": 6.26, "asymmetry": 0.02}, "F2": {"Vzz_1e21_V_per_m2": 5.34, "asymmetry": 0.03}}}, "ground_state": {"method": "r²SCAN+U", "program": "dft", "energy_above_hull_meV_per_atom": 61, "magnetic_order": "antiferromagnetic"}, "notes_on_the_results": {"notes": ["By Löwdin's projections, Mn's d orbitals hold 5.20 electrons, and dxy + dx²−y² − (dxz + dyz)/2 − dz² is 0.00, with z along the axis of Vzz. These counts move charge from anions to cations, so they compare only between sites with like neighbours, and to about 0.03 electron. A positive imbalance makes Vzz more positive, but uneven p orbitals, which aren't counted, often outweigh it.", "The remaining notes are on the crystal's structure and ground state.", "In rougher runs, whose k-points may differ, another magnetic order lies only 0.8 meV per Mn above the one that is given, and has a gap in r²SCAN+U that is about 0.5 eV narrower."]}, "run_times": {"this_property": ["r²SCAN+U single point with electric field gradients (15 atoms, 144 k-points, spin-polarised): 30 s on 4 vCPUs (AMD EPYC).", "r²SCAN+U single point (15 atoms, 144 k-points, spin-polarised): 38 s on 4 vCPUs (AMD EPYC).", "Together these used 4.5 vCPU-minutes."]}}